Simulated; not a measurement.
{"formula": "Cs2MnV2O6Br2", "space_group": "Cmm2", "property": "dielectric response", "method": {"name": "r²SCAN+U (U = 1.7 eV on Mn and 1 eV on V) finite displacements for the vibrations and the Born charges, by forces and Berry phases, and HSE06 perturbation theory for the electronic permittivity, at 0 K, in its magnetic order and averaged over that order's domains", "program": "dft", "known_error": "In our tests of this method on magnetic insulators in which HSE06 gave a value, most of them with a U, the electronic permittivity was typically 5% from the measured one (12 crystals, whose mean errors reached 10%), and the static one typically 7% (15, many measured at room temperature, whose mean errors reached 21%)."}, "notes": ["Perturbation theory here doesn't take r²SCAN with spin, so the electronic permittivity is HSE06's, on the same structure.", "The indices and the reflectance, at normal incidence, hold well below the gap and above the vibrations, and the polarisability is by Clausius and Mossotti's relation. A single permittivity is a mean over directions, and the single index and the reflectance follow from the mean electronic permittivity. The principal indices are listed lowest first, and the birefringence is their spread.", "Tensors have x along a and y in the plane of a and b, and a Born tensor is that of the atom at its site's listed position, with a row for each direction of the field. An element's sites are numbered in the structure's order.", "The listed frequencies are harmonic, at Γ and transverse, with each degenerate set given once. Stability away from Γ wasn't calculated.", "The static permittivity is for a cell that keeps its shape, so it leaves out any part from a piezoelectric strain.", "The remaining notes are on the crystal's structure and ground state.", "In our tests on oxides of divalent Mn or Ni, the gap in r²SCAN with a U was mostly too narrow, by up to 1.8 eV.", "r²SCAN+U can choose the wrong magnetic order, or give one to a crystal that really has none."], "caution": "Some of these results are doubtful; see the notes after them.", "structure": {"cell": {"a": 5.671, "b": 17.862, "c": 5.724}, "sites": [["Cs", "4e", 0, 0.3656, 0], ["Mn", "2a", 0, 0, 0.467], ["V", "4e", 0, 0.1999, 0.4943], ["O", "4c", 0.25, 0.25, 0.3833], ["O", "4e", 0, 0.1117, 0.3972], ["O", "4e", 0, 0.2018, 0.7769], ["Br", "2a", 0, 0, 0.9275], ["Br", "2b", 0, 0.5, 0.4745]], "relaxed_in": "r²SCAN+U (U = 1.7 eV on Mn and 1 eV on V)", "starting_structure": "a calculated one from the Materials Project"}, "values": {"static_permittivity": 13.0, "electronic_permittivity": 3.2, "ionic_permittivity": 9.8, "refractive_index": 1.79, "principal_refractive_indices": [1.732, 1.811, 1.817], "birefringence": 0.085, "reflectance_below_the_gap": 0.08, "electronic_polarisability_Å3_per_formula_unit": 29.2, "static_permittivity_tensor": [[25.1, 0, 0], [0, 6.43, 0], [0, 0, 7.51]], "electronic_permittivity_tensor": [[3.28, 0, 0], [0, 3.3, 0], [0, 0, 3.0]], "born_charges_e": [{"site": "Cs", "mean": 1.33, "tensor": [[1.31, 0, 0], [0, 1.33, -0.02], [0, 0.11, 1.34]]}, {"site": "Mn", "mean": 2.77, "tensor": [[2.74, 0, 0], [0, 3.01, 0], [0, 0, 2.55]]}, {"site": "V", "mean": 3.84, "tensor": [[4.64, 0, 0], [0, 4.16, -0.04], [0, 0.21, 2.72]]}, {"site": "O1", "mean": -2.25, "tensor": [[-3.98, -2.01, 0], [-1.93, -1.89, 0], [0, 0, -0.88]]}, {"site": "O2", "mean": -1.85, "tensor": [[-0.98, 0, 0], [0, -3.6, -0.65], [0, -0.62, -0.98]]}, {"site": "O3", "mean": -1.17, "tensor": [[-0.85, 0, 0], [0, -0.62, -0.2], [0, -0.09, -2.04]]}, {"site": "Br1", "mean": -1.24, "tensor": [[-1.06, 0, 0], [0, -0.81, 0], [0, 0, -1.85]]}, {"site": "Br2", "mean": -1.31, "tensor": [[-1.95, 0, 0], [0, -0.97, 0], [0, 0, -1.01]]}], "infrared_active_frequencies_cm-1": [25, 49, 50, 56, 60, 65, 66, 69, 73, 77, 87, 89, 110, 117, 126, 144, 206, 219, 270, 321, 323, 355, 368, 379, 516, 690, 858, 910, 947, 972, 998], "permittivity_that_each_adds": [1.44, 0.06, 4.2, 1.11, 0.13, 0.12, 0.0, 0.29, 0.12, 0.03, 0.19, 0.53, 0.08, 0.45, 0.0, 0.07, 0.03, 0.01, 0.1, 0.01, 0.07, 0.0, 0.0, 0.04, 0.02, 0.4, 0.22, 0.02, 0.01, 0.0, 0.04], "other_optical_frequencies_cm-1": [43, 117, 210, 337, 560], "highest_polar_longitudinal_frequency_cm-1": 1020}, "ground_state": {"method": "r²SCAN+U", "program": "dft", "energy_above_hull_meV_per_atom": 11, "magnetic_order": "antiferromagnetic"}, "notes_on_the_results": {"notes": ["Of the 9.80 that the ions add to the mean permittivity, 4.20 comes from the vibration at 50 cm⁻¹ (kinetic energy 32% Mn, 22% V, 21% O and 18% Cs), 1.44 from that at 25 cm⁻¹ (46% O, 25% Br, 16% Cs and 12% Mn) and 1.11 from that at 56 cm⁻¹ (48% Mn, 16% O, 15% Br and 13% Cs). The polar vibrations' mean frequency, weighted by what each adds and taken over inverse squares, is 46 cm⁻¹.", "The lowest optical vibration's kinetic energy is 46% O, 25% Br, 16% Cs and 12% Mn, and the highest one's 75% O and 25% V.", "The stiffness against its softest strain is too small, or too uncertain, to tell whether the structure is mechanically stable.", "For comparison, the crystal was relaxed again and calculated wholly in PBEsol, with a U of 3.9 eV on Mn and 2.4 eV on V. Its volume there is 2.2% smaller. Its gap on the k-mesh is then 2.24 eV. That gives a mean electronic permittivity of 3.59 and no firm static one, with the lowest vibration at 16i cm⁻¹. That relaxation, and any run in PBEsol with phonons or Berry phases, count in this record's times, but not in its values."]}, "run_times": {"this_property": ["r²SCAN+U finite-difference Γ-point phonons with their ground state (26 atoms, 32 k-points, spin-polarised): 13 min on 16 vCPUs (AMD EPYC).", "r²SCAN+U single point with Berry-phase polarisation, 45 runs (26 atoms, 48 k-points, spin-polarised): 21 to 60 s each on 16 vCPUs (AMD EPYC), summing to 33 min.", "HSE06 single point (26 atoms, 12 k-points, spin-polarised): 73 s on 16 vCPUs (AMD EPYC).", "HSE06 DFPT permittivity and Born charges with their ground state (26 atoms, 12 k-points, further k-points of its own for the field's response, spin-polarised): 9.5 min on 32 vCPUs (AMD EPYC).", "PBEsol+U single point (26 atoms, 18 k-points, spin-polarised): 22 s on 4 vCPUs (AMD EPYC).", "PBEsol+U single point (26 atoms, 75 k-points, spin-polarised): 30 s on 16 vCPUs (AMD EPYC).", "PBEsol+U relaxation (26 atoms, 18 k-points, spin-polarised, 8 steps): 22 s on 16 vCPUs (AMD EPYC).", "PBEsol+U single point with band energies, 2 runs (26 atoms, 75 k-points, spin-polarised): 36 s (bands at 18 k-points) and 62 s (bands at 55 k-points) on 16 vCPUs (AMD EPYC).", "PBEsol+U DFPT Γ-point phonons, permittivity and Born charges with their ground state (26 atoms, 32 k-points, further k-points of its own for the field's response, spin-polarised): 4.9 min on 16 vCPUs (AMD EPYC).", "Together these used 20 vCPU-hours."]}}